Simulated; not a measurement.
{"formula": "Cu8O7", "space_group": "I-4m2", "property": "band gap", "method": {"name": "HSE06, without phonons or spin–orbit coupling", "program": "dft", "known_error": "In our tests HSE06 left no gap in two magnets that are measured to have one of about 1 eV or more."}, "notes": ["The calculation keeps the crystal's symmetry, so it could miss a gap that needs orbitals or charges to order, or atoms to pair.", "The remaining notes are on the crystal's structure and ground state.", "r²SCAN binds monovalent Cu in oxides too weakly against divalent Cu and the metal, by about 0.1 eV for each Cu atom in our test against measurement. So it makes Cu₂O unstable against CuO and Cu, though the real one is stable.", "Without a U, r²SCAN can turn an insulating oxide or halide with moments into a metal.", "r²SCAN can give a metal moments that are too large, or that the real one lacks, and can choose the wrong order."], "caution": "The crystal's structure or ground state is in some doubt; see the notes after the results.", "structure": {"cell": {"a": 5.758, "c": 10.097}, "sites": [["Cu", "8i", 0.2537, 0, 0.134], ["Cu", "8i", 0.2534, 0, 0.6211], ["O", "2a", 0, 0, 0], ["O", "2b", 0, 0, 0.5], ["O", "2c", 0, 0.5, 0.25], ["O", "4e", 0, 0, 0.2527], ["O", "4f", 0, 0.5, 0.5145]], "relaxed_in": "r²SCAN", "starting_structure": "a calculated one from the Alexandria database"}, "values": {"band_gap_eV": 0.0, "sizes_of_the_largest_moments_within_atomic_spheres_μB": {"Cu": 0.71, "O": 0.45}}, "ground_state": {"method": "r²SCAN", "program": "dft", "energy_above_hull_meV_per_atom": 86, "band_gap_eV": 0.0, "magnetic_order": "ferrimagnetic", "kind_of_order_is_decided_in_this_method": false}, "notes_on_the_results": {"notes": ["The valence and conduction bands overlap, by at least 0.13 eV.", "It isn't counted as a half-metal in HSE06: the spin of the positive moments has a gap of 2.07 eV, but the Fermi level lies at or beyond its upper edge.", "The remaining notes are on the crystal's structure and ground state.", "Another structure of this formula, one from the Materials Project in space group Cm, lies 10 meV per atom below the crystal.", "The magnetic order is undecided, since the lowest states are too close to rank with confidence.", "In its magnetic order, a distortion strains the crystal by up to 2.1% and shifts atoms by up to 0.06 Å, which is averaged out in the structure that is given."]}, "run_times": {"this_property": ["HSE06 single point with band energies, 2 runs (15 atoms, 5×5×5 k-mesh, bands at 8 k-points, spin-polarised): 13 to 20 min each on 16 vCPUs (AMD EPYC).", "PBEsol+U single point, 2 runs (15 atoms, 16 k-points, spin-polarised): 9 to 10 s each on 4 vCPUs (AMD EPYC).", "PBEsol+U search for the lowest filling of the orbitals (15 atoms, 16 k-points, spin-polarised, light settings): 14 s on 4 vCPUs (AMD EPYC).", "Together these used 8.9 vCPU-hours."]}}